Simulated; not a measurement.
{"formula": "Ti6MoRu", "space_group": "I4/mmm", "property": "a calculation that gave no result", "of": {"calculation": "magnetocrystalline anisotropy", "settings": {"functional": "r2SCAN", "self-consistent": false}}, "method": {"name": "magnetocrystalline anisotropy, for the crystal as relaxed in r²SCAN", "program": "dft"}, "notes": ["The remaining notes are on the crystal's structure and ground state.", "r²SCAN can give a metal moments that are too large, or that the real one lacks, and can choose the wrong order."], "structure": {"cell": {"a": 4.432, "c": 13.267}, "sites": [["Ti", "4e", 0, 0, 0.2486], ["Ti", "8g", 0, 0.5, 0.1114], ["Mo", "2a", 0, 0, 0], ["Ru", "2b", 0, 0, 0.5]], "relaxed_in": "r²SCAN", "starting_structure": "a calculated one from the Alexandria database"}, "ground_state": {"method": "r²SCAN", "program": "dft", "energy_above_hull_meV_per_atom": 50, "magnetic_order": "antiferromagnetic"}, "notes_on_the_results": {"notes": ["The anisotropy is not settled, since the spins' response to spin–orbit coupling could not be solved."]}, "run_times": {"this_calculation": ["r²SCAN single point with force-theorem magnetic anisotropy, stopped by an error (8 atoms, 432 k-points, spin-polarised): 52 s on 16 vCPUs (AMD EPYC)."]}}